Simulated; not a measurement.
{"formula": "SrCa4Rh2", "space_group": "Ima2", "property": "relaxed structure and formation energy", "method": {"name": "r²SCAN", "program": "dft", "known_error": "On alloys and other crystals with few anions or none in our tests, it missed measured formation enthalpies by 0.05 eV per atom and volumes by 1.5% on average. Its competing phases and elements may have used any of our builds. Put on one zero, their energies agreed within 0.13 meV per atom in nine of ten, but about one magnetic run in fifty ended in another state."}, "notes": ["A learned potential took the relaxation's first steps, and DFT finished it. No distortion of lower symmetry was looked for, except any that an order of spins or orbitals brings, so the crystal may be unstable against one.", "The hull is built from a list of measured and predicted phases of these elements, in the same method. Most of those were relaxed by a learned potential and then loosely by DFT, which in a few left the potential's cell as it was.", "In our tests the cohesive energies of 22 transition metals missed by 0.4 eV per atom on average, and a compound carries its elements' errors in proportion.", "The states at the Fermi level are averaged over about 0.1 eV.", "A label such as Ca1 counts that element's sites, in the structure's order.", "The formation energy is relative to fcc Sr (ferromagnetic in r²SCAN, unlike the real metal; the moments lower that metal by about 8 meV per Sr atom), fcc Ca and fcc Rh.", "Our list of phases has no other structure of this formula, so none was compared."], "values": {"formation_energy_eV_per_atom": -0.224, "energy_above_hull_meV_per_atom": 86, "cohesive_energy_eV_per_atom": 3.22, "band_gap_eV": 0.0, "states_at_fermi_level_per_eV_per_atom": 0.55, "unenhanced_sommerfeld_coefficient_mJ_per_K2_per_mol_of_atoms": 1.29, "density_g_per_cm3": 3.43, "volume_Å3_per_atom": 31.37, "magnetic_order": "none", "dimensions_of_bonding": 3, "is_polar": true, "nearest_neighbours_Å": {"Ca–Rh": 2.74, "Sr–Rh": 3.03}, "neighbours": {"Sr": "2 Rh at 3.03 Å (83° apart) and 5 Ca at 3.70 to 3.85 Å", "Ca1": "2 Rh at 2.74 Å (95° apart), 6 Ca at 3.53 to 3.81 Å and 2 Sr at 3.74 and 3.83 Å", "Ca2": "4 Rh (1 at 2.81, 1 at 2.86 and 2 at 3.05 Å), 1 Ca at 3.60 Å and 1 Sr at 3.70 Å", "Ca3": "3 Rh (1 at 2.78, 1 at 2.79 and 1 at 3.47 Å, the nearest two 72° apart), 7 Ca at 3.53 to 3.97 Å and 1 Sr at 3.85 Å", "Rh1": "6 Ca (2 at 2.74, 2 at 3.05 and 2 at 3.47 Å) and 2 Sr at 3.03 Å", "Rh2": "6 Ca at 2.78 to 2.86 Å"}, "shortest_distances_of_other_pairs_Å": {"Rh–Rh": 3.26}, "lowest_mixture_of_other_formulas": [{"formula": "Ca5Rh2", "space_group": "C2/c", "share_of_atoms": 0.771, "formation_energy_eV_per_atom": -0.333, "structure_is_from": "Alexandria"}, {"formula": "Sr6Rh", "space_group": "Pnma", "share_of_atoms": 0.167, "formation_energy_eV_per_atom": -0.149, "structure_is_from": "Alexandria"}, {"formula": "CaRh2", "space_group": "P6_3/mmc", "share_of_atoms": 0.062, "formation_energy_eV_per_atom": -0.448, "structure_is_by_analogy": true}], "energy_above_that_mixture_meV_per_atom": 86}, "structure": {"cell": {"a": 8.061, "b": 16.76, "c": 6.502}, "sites": [["Sr", "4b", 0.25, 0.1087, 0], ["Ca", "4b", 0.25, 0.5074, -0.0079], ["Ca", "4b", 0.25, 0.612, 0.5076], ["Ca", "8c", 0.0074, 0.6826, 0.9603], ["Rh", "4a", 0, 0, 0.2075], ["Rh", "4b", 0.25, 0.7423, 0.2227]], "relaxed_in": "r²SCAN", "before_relaxation": {"source": "a calculated one from the Alexandria database", "space_group": "Ima2", "cell": {"a": 8.069, "b": 16.752, "c": 6.51}, "sites": [["Sr", "4b", 0.25, 0.1104, 0], ["Ca", "4b", 0.25, 0.5073, 0.0009], ["Ca", "4b", 0.25, 0.611, 0.5109], ["Ca", "8c", 0.005, 0.6815, 0.9591], ["Rh", "4a", 0, 0, 0.2107], ["Rh", "4b", 0.25, 0.7413, 0.223]]}}, "notes_on_the_results": {"notes": ["No moments survive from a start with parallel spins."]}, "run_times": {"relaxation_and_ground_state": ["The learned potential PET-MAD, first guess at the structure, which DFT may not use (14 atoms): 10 s on 4 vCPUs (Intel Xeon).", "r²SCAN single point, 2 runs (14 atoms): 32 s (96 k-points, light settings) and 1.8 min (24 k-points, spin-polarised) on 4 vCPUs (Intel Xeon).", "r²SCAN single point, 2 runs (14 atoms): 12 s (96 k-points, spin-polarised, light settings) and 23 s (240 k-points) on 16 vCPUs.", "r²SCAN relaxation (14 atoms, 96 k-points, 4 steps): 30 s on 16 vCPUs (Intel Xeon).", "r²SCAN single point with band energies (14 atoms, 120 k-points, bands at 108 k-points): 69 s on 16 vCPUs (Intel Xeon).", "Together these used 46 vCPU-minutes."]}}